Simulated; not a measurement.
{"formula": "Mn2Pt5Sn", "space_group": "Pbam", "property": "magnetic ground state among collinear orders", "method": {"name": "r²SCAN", "program": "dft", "known_error": "On metals of V to Ni other than oxides and halides in our tests, it told rightly whether a magnet has a net moment or is an antiferromagnet in 82 of 96, made strong magnets' net moments 14% too large on average, and gave moments to 13 of 22 that have no magnetic order. Its competing phases and elements may have used any of our builds. Put on one zero, their energies agreed within 0.13 meV per atom in nine of ten, but about one magnetic run in fifty ended in another state."}, "notes": ["The moments are spins alone, and a site's is that within a sphere whose radius is about 0.4 of its atom's shortest bond.", "A label such as Pt2 counts that element's sites, in the structure's order.", "The values with spin–orbit coupling rest on a further run, with no atom moved and the spins started along c. All the others leave it out.", "Plain r²SCAN's moments in the antiferromagnetic metals that we tested were about right where the measured ones are large, but 1 to 2 μB too high where those are about 2 μB or less. Plain r²SCAN also gives moments, small or large, to many metals that have no magnetic order."], "caution": "Some of these results are doubtful; see the notes after them.", "structure": {"cell": {"a": 5.59, "b": 11.059, "c": 4.056}, "sites": [["Mn", "4g", 0.2041, 0.1375, 0], ["Pt", "2b", 0, 0, 0.5], ["Pt", "4g", 0.2231, 0.3821, 0], ["Pt", "4h", 0.0381, 0.7467, 0.5], ["Sn", "2d", 0, 0.5, 0.5]], "relaxed_in": "r²SCAN", "starting_structure": "a calculated one from the Alexandria database"}, "values": {"magnetic_order": "antiferromagnetic", "kind_of_order_is_decided_in_this_method": true, "net_moment_μB_per_formula_unit": 0.0, "site_moments_μB": {"Mn": [4.17, -4.17], "Pt2": [0.06, -0.06, 0.02, -0.02], "Pt3": [0.13, -0.13, 0.04, -0.04]}, "with_spin_orbit": {"sizes_of_spin_moments_μB": {"Mn": 4.16}}, "without_it_on_the_same_k_points": {"sizes_of_spin_moments_μB": {"Mn": 4.17}}, "list_of_orders": [{"order": "the ground state's order (spins opposed in half of the Mn–Mn pairs at 3.73 Å, all at 3.81 Å and none at 4.06 Å)", "energy_meV_per_magnetic_atom": -40}, {"order": "spins opposed in half of the Mn–Mn pairs at 3.73 Å, none at 3.81 Å and all at 4.06 Å", "energy_meV_per_magnetic_atom": -38}, {"order": "spins opposed in none of the Mn–Mn pairs at 3.73 Å, none at 3.81 Å and all at 4.06 Å", "energy_meV_per_magnetic_atom": -32}, {"order": "spins opposed in half of the Mn–Mn pairs at 3.73 Å, none at 3.81 Å and none at 4.06 Å", "energy_meV_per_magnetic_atom": -23}, {"order": "spins opposed in all of the Mn–Mn pairs at 3.73 Å, none at 3.81 Å and none at 4.06 Å", "energy_meV_per_magnetic_atom": -21}, {"order": "parallel spins", "energy_meV_per_magnetic_atom": 0}]}, "ground_state": {"method": "r²SCAN", "program": "dft", "energy_above_hull_meV_per_atom": 9}, "notes_on_the_results": {"notes": ["By their coarse meshes of k-points, the list's energies can be several meV off.", "Spins are opposed in half of the Mn–Mn pairs at 3.74 Å and in all at 3.80 Å.", "This is the lowest state found from 13 collinear starts. The list's distances and energies, per Mn, are from rougher runs with fewer k-points, on the structure relaxed from parallel spins. With the two compared states relaxed and with the full k-points, this state lies 42 meV per Mn below parallel spins. The list leaves out further states, from −21 up.", "By our own fit to the orders' energies, the couplings compete. So a non-collinear order, which this search leaves out, may be lower."]}}